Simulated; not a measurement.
{"formula": "BaSr3Ni", "space_group": "I4mm", "property": "relaxed structure and formation energy", "method": {"name": "r²SCAN+rVV10", "program": "dft", "known_error": "On layered crystals in our tests, it missed measured formation enthalpies by 0.08 eV per atom and volumes by 1.9% on average. Its competing phases and elements may have used one too. Put on one zero, their energies agreed within 0.13 meV per atom in nine of ten, but about one magnetic run in fifty ended in another state."}, "notes": ["A learned potential took the relaxation's first steps, and DFT finished it. No distortion of lower symmetry was looked for, except any that an order of spins or orbitals brings, so the crystal may be unstable against one.", "The hull is built from a list of measured and predicted phases of these elements, in the same method. Most of those were relaxed by a learned potential and then loosely by DFT, which in a few left the potential's cell as it was.", "In our tests the cohesive energies of 22 transition metals missed by 0.4 eV per atom on average, and a compound carries its elements' errors in proportion.", "The states at the Fermi level are averaged over about 0.1 eV.", "A label such as Sr1 counts that element's sites, in the structure's order.", "Our list of phases has no other structure of this formula, so none was compared."], "caution": "Some of these results are doubtful; see the notes after them.", "values": {"formation_energy_eV_per_atom": 0.037, "energy_above_hull_meV_per_atom": 55, "cohesive_energy_eV_per_atom": 2.56, "band_gap_eV": 0.0, "states_at_fermi_level_per_eV_per_atom": 0.65, "unenhanced_sommerfeld_coefficient_mJ_per_K2_per_mol_of_atoms": 1.53, "density_g_per_cm3": 3.38, "volume_Å3_per_atom": 45.03, "magnetic_order": "none", "dimensions_of_bonding": 2, "is_polar": true, "nearest_neighbours_Å": {"Ba–Ni": 2.93, "Sr–Ni": 2.93}, "neighbours": {"Ba": "1 Ni at 2.93 Å", "Sr1": "1 Ni at 2.93 Å", "Sr2": "2 Ni at 3.01 Å (180° apart)", "Ni": "1 Ba at 2.93 Å and 5 Sr (1 at 2.93 and 4 at 3.01 Å)"}, "lowest_mixture_of_other_formulas": [{"formula": "BaSr17", "space_group": "C2/m", "share_of_atoms": 0.466, "formation_energy_eV_per_atom": -0.011, "structure_is_by_analogy": true}, {"formula": "Sr2Ni3", "space_group": "P-3m1", "share_of_atoms": 0.333, "formation_energy_eV_per_atom": -0.024, "structure_is_from": "OQMD"}, {"formula": "Ba13Sr2", "space_group": "P-1", "share_of_atoms": 0.201, "formation_energy_eV_per_atom": -0.021, "structure_is_from": "Alexandria"}], "energy_above_that_mixture_meV_per_atom": 55}, "structure": {"cell": {"a": 6.018, "c": 12.435}, "sites": [["Ba", "2a", 0, 0, 0], ["Sr", "2a", 0, 0, 0.4714], ["Sr", "4b", 0, 0.5, 0.2358], ["Ni", "2a", 0, 0, 0.2356]], "relaxed_in": "r²SCAN+rVV10", "before_relaxation": {"source": "a calculated one from the Open Quantum Materials Database", "space_group": "I4mm", "cell": {"a": 6.051, "c": 12.311}, "sites": [["Ba", "2a", 0, 0, 0], ["Sr", "2a", 0, 0, 0.4825], ["Sr", "4b", 0, 0.5, 0.2414], ["Ni", "2a", 0, 0, 0.244]]}}, "notes_on_the_results": {"notes": ["The strongest bonds, judged by their lengths, form layers, and the shortest contact between those is Ba–Sr at 4.27 Å.", "The formation energy is relative to bcc Ba, fcc Sr (ferromagnetic in r²SCAN+rVV10, unlike the real metal; the moments lower that metal by about 8 meV per Sr atom) and ferromagnetic fcc Ni.", "The relaxed crystal is itself among the listed phases, one from OQMD.", "No lower state came from starting with parallel or opposed spins. The first, coarse run had moments, which died in the relaxation.", "The Ba–Sr contact of 4.27 Å isn't counted as a bond, but is at most 5% longer than the mean of the bonds in the metals Ba and Sr, so the crystal's bonding may well be three-dimensional after all."]}, "run_times": {"relaxation_and_ground_state": ["The learned potential PET-OMat, first guess at the structure, which DFT may not use (5 atoms): 14 s on 4 vCPUs (AMD EPYC).", "r²SCAN+rVV10 single point, 8 runs: from 9 s (5 atoms, 147 k-points, light settings) to 61 s (10 atoms, 64 k-points, spin-polarised, light settings) on 4 vCPUs (AMD EPYC), summing to 3.0 min.", "r²SCAN+rVV10 relaxation, 3 runs (5 atoms): from 14 s (392 k-points, 4 steps) to 33 s (200 k-points, spin-polarised, 5 steps) on 16 vCPUs (AMD EPYC), summing to 65 s.", "r²SCAN+rVV10 single point with band energies (5 atoms, 200 k-points, bands at 112 k-points): 25 s on 4 vCPUs (AMD EPYC).", "Together these used 32 vCPU-minutes."]}}